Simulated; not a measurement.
{"step": "AlF3* → AlF2* + F*", "face": "Ru(0001)", "about": "Part of a network of reactions for the thermal atomic layer deposition of Ru on itself. The slab was cut from the crystal at rev-vdW-DF2's lattice (a = 2.711, c = 4.276 Å), and is 6.4 Å thick, with its lowest 50% of atoms held. In rev-vdW-DF2's tests of this slab with Cl, CO and an adatom, a finer k-mesh than the energies' moved an energy of adsorption by up to 0.01 eV (0.5%), a wider cell (where the site was the same) by 0.01 eV (0.6%), and more held layers by 0.07 eV (3.3%), where the percentages are of those energies' mean size.", "method": "Plane-wave PAW DFT in our DFT code. rev-vdW-DF2 made the structures and vibrations, from starts that learned potentials proposed, and r²SCAN+rVV10, optB88-vdW and RPBE are single points on those structures. optB88-vdW is close kin to rev-vdW-DF2, so their agreement shows little, and RPBE has no dispersion, so it binds large fragments too weakly. A star marks what is adsorbed. Each fragment is alone in its cell on a clean face, where a film that grows is crowded and rough. Energies are electronic, with no zero-point energy unless they say so. The slab is Ru64, with its lowest 32 atoms held, in a cell of 1.02 nm² by 22.5 Å, with a dipole correction. Its k-mesh is 2×2 shifted for structures and 3×3 shifted for energies, which are extrapolated from a Gaussian smearing of 0.2 eV. Each energy had a search for lower electronic states. rev-vdW-DF2's also tested for a magnet, and the other methods have spin only where it found one. Wavenumbers are with the slab held still, so by the reduced mass the stretch of a bond to one of its atoms is too low, by up to about half where that atom is much the lighter. Reactants and products are each at their lowest found, and apart, from runs that aren't among those timed here. Free molecules and solids were relaxed in rev-vdW-DF2 too, in cells and meshes of their own, and each method has one cutoff for them and the slab. Atoms count as bonded within 1.22 times the sum of their covalent radii plus 0.1 Å, and hollows of different stacking aren't told apart.", "search": "The learned potential PET-MAD began 18 scans and 40 guesses with the bonds half made, and refined the lowest, which it also tried at 24 other places. Another learned potential climbed from 32 copies of the lowest tops. DFT tried 3 of the lowest paths, and a lower one may exist. Moves between sites and conformers are taken to be faster than the step. One calculator jumped between all these structures, which is the likely cause of any warning on its trajectory's energy.", "known_errors": ["Against 15 barriers of small molecules on Ru, Rh, Ir and NiAl, derived from measurements (three are those of functionals that match molecular beams, one of them RPBE), the mean absolute error was 0.41 eV (46% of the mean size) in rev-vdW-DF2, 0.50 (55%) in r²SCAN+rVV10, 0.35 (39%) in optB88-vdW and 0.16 (18%) in RPBE. On average rev-vdW-DF2 put the 7 from the gas 0.56 eV (77%) too low, the 5 splittings on the surface 0.29 eV (31%) too low and the 3 recombinations 0.28 eV (22%) too high. In rev-vdW-DF2, 29 differences between them of over 0.2 eV (0.87 on average) were 58% off, and 86% had the right sign. So rev-vdW-DF2 missed our pass mark (0.2 eV and 25%, with differences under 50% off and 85% right in sign). RPBE met it. Trends between faces are barely tested. No measured case had a halogen, a precursor or a large ligand, or was on Mo or a silicide.", "In all 26 whole reactions that were checked against tabulated enthalpies (of metal halides, carbonyls and RuO₄), all four methods put the way from the gaseous precursor to the film too far uphill, by a mean 1.6 to 1.9 eV a molecule (47% to 57% of the mean size). Their spread doesn't show this error, and how it's shared among the steps is unknown.", "A random 162 steps were searched again on PET-MAD alone, about three times as hard and from another seed. In rev-vdW-DF2 its top was over 0.1 eV lower (about 14% of a typical barrier) in 24, and that much higher in 11. Only 10 of the lower ones were converged saddles that lead to the products, and those were at most 0.5 eV lower.", "As a test of the program alone, VASP made r²SCAN+rVV10 single points on the same structures for 1099 steps of smaller fragments without spin. Its barriers differed from our DFT code's by a mean 0.004 eV (0.6% of their mean size), and by at most 0.03."], "outcome": "The top is a saddle that was converged on DFT's forces, with a negative curvature along its mode. DFT relaxations from its two sides gave the structures before and after it. Those could stop at 0.05 eV/Å, so either may be a shelf and no true minimum.", "top_above_the_reactants_eV": {"rev-vdW-DF2": 1.0, "r²SCAN+rVV10": 1.06, "optB88-vdW": 1.04, "RPBE": 1.01, "range": "0.06 eV, 6% of their mean size (0.06 eV without RPBE)"}, "top_above_the_free_molecule_eV": {"rev-vdW-DF2": -0.55, "r²SCAN+rVV10": -0.92, "optB88-vdW": -0.55, "RPBE": 0.19, "range": "1.11 eV, 201% of their mean size (0.37 eV without RPBE)", "signs": "differ, but only by RPBE's"}, "reaction_energy_eV": {"rev-vdW-DF2": 0.88, "r²SCAN+rVV10": 0.94, "optB88-vdW": 0.93, "RPBE": 0.9, "range": "0.06 eV, 7% of their mean size (0.06 eV without RPBE)", "signs": "agree"}, "rates": {"about": "By transition-state theory, at kT/h over the highest in free energy of the top and the two sides, with no tunnelling, diffusion or count of equivalent paths. Where two fragments meet, a constant is per site, and is to be multiplied by both coverages. The adsorbate's atoms vibrate harmonically on a rigid slab, with imaginary modes and those under 50 cm⁻¹ raised to that, which understates the entropy of what is loosely bound.", "°C": [200, 300, 400], "forward": {"rev-vdW-DF2_zero_point_change_to_the_top_eV": -0.04, "rev-vdW-DF2_prefactor_over_the_top_at_300_°C_per_s": "2.0e+13", "log10_rate_constant_per_s": {"rev-vdW-DF2": [3.0, 4.8, 6.1], "r²SCAN+rVV10": [2.3, 4.3, 5.7], "optB88-vdW": [2.6, 4.5, 5.8], "RPBE": [2.9, 4.7, 6.0], "range": [0.7, 0.5, 0.4], "range_without_RPBE": [0.7, 0.5, 0.4]}}, "backward": {"rev-vdW-DF2_zero_point_change_to_the_top_eV": -0.01, "rev-vdW-DF2_prefactor_over_the_top_at_300_°C_per_s": "4.0e+12", "log10_rate_constant_per_s": {"rev-vdW-DF2": [11.4, 11.6, 11.8], "r²SCAN+rVV10": [11.4, 11.6, 11.8], "optB88-vdW": [11.5, 11.7, 11.9], "RPBE": [11.5, 11.7, 11.8], "range": [0.1, 0.1, 0.1], "range_without_RPBE": [0.1, 0.1, 0.1]}}, "from_the_gas": {"about": "Of an ideal gas that is trapped at every collision, and then either leaves or takes this step, on 15 sites a nm².", "collisions_per_site_and_s_at_10_Pa": [8800.0, 8000.0, 7400.0], "log10_chance_per_collision": {"rev-vdW-DF2": [0.0, 0.0, 0.0], "r²SCAN+rVV10": [0.0, 0.0, 0.0], "optB88-vdW": [0.0, 0.0, 0.0], "RPBE": [-5.5, -4.9, -4.6], "range": [5.5, 4.9, 4.6], "range_without_RPBE": [0.0, 0.0, 0.0]}}}, "in_rev-vdW-DF2": {"apart": {"AlF3*": "Al to 3 Ru; F to 1 Ru (×2)", "AlF2*": "Al to 3 Ru; F to 1 Ru", "F*": "F to 3 Ru"}, "along_the_path": {"before": {"eV_against_the_top_on_the_structures_mesh": -1.0, "parting_Al1–F4_Å": 1.75, "bonded": "Al to 3 Ru; F to 1 Ru (×2)"}, "top": {"eV_against_the_top_on_the_structures_mesh": 0.0, "parting_Al1–F4_Å": 2.74, "bonded": "Al to 3 Ru; F to 1 Ru; F to 2 Ru"}, "after": {"eV_against_the_top_on_the_structures_mesh": -0.04, "parting_Al1–F4_Å": 3.32, "bonded": "Al to 3 Ru; F to 1 Ru; F to 3 Ru"}}, "at_the_top": {"bonds_to_the_slab_Å": {"Al1–Ru(s)": [2.52, 2.69, 2.9], "F2–Ru(s)": [2.33], "F4–Ru(s)": [2.1, 2.35]}, "own_bonds_Å": {"Al1–F2": 1.73, "Al1–F3": 1.65}, "bader_charge_e": -0.19, "bader_charges_e": {"Al1": 2.17, "F2": -0.84, "F3": -0.86, "F4": -0.66}, "work_function_eV": {"clean": 5.3, "with_it": 6.0}, "d_band_centre_of_the_bonded_atoms_when_clean_eV": -1.46, "largest_move_of_a_slab_atom_Å": 0.07, "wavenumbers_cm-1": "118i 60 66 79 98 125 159 189 295 383 620 834", "structure_Å": "Al1 0.00 0.00 2.16; F2 -1.62 -0.58 2.34; F3 0.73 0.38 3.59; F4 -0.89 2.56 1.80; Ru(s) -1.78 -0.85 0.03; Ru(s) 0.99 -0.86 0.01; Ru(s) -0.40 1.57 0.01; Ru(s) -1.76 3.82 0.02"}}, "notes": ["No barrier was sought between the gas and its adsorbed state."], "run_times": ["a search for a fragment's poses with the learned potential PET-MAD (68 atoms): 391 s on 16 vCPUs (Intel Xeon).", "a search for a step's saddles with the learned potential PET-MAD (68 atoms): 936 s on 16 vCPUs (AMD EPYC).", "rev-vdW-DF2 search for a saddle and its ends in our DFT code, with the learned potential PET-MAD choosing the steps (68 atoms): 794 s on 16 vCPUs (AMD EPYC).", "rev-vdW-DF2 relaxation of a slab in our DFT code (64 atoms): 29 s on 16 vCPUs (AMD EPYC).", "rev-vdW-DF2 single point on a slab in our DFT code, with a search for lower electronic states, 3 runs (64 to 68 atoms): 16 to 310 s each on 16 vCPUs (AMD EPYC).", "r²SCAN+rVV10 single point on a slab in our DFT code, with a search for lower electronic states, 2 runs (64 to 68 atoms): 130 to 150 s each on 16 vCPUs (AMD EPYC).", "optB88-vdW single point on a slab in our DFT code, with a search for lower electronic states, 2 runs (64 to 68 atoms): 32 to 41 s each on 16 vCPUs (AMD EPYC).", "RPBE single point on a slab in our DFT code, with a search for lower electronic states, 2 runs (64 to 68 atoms): 24 to 45 s each on 16 vCPUs (AMD EPYC).", "searches for saddles and their ends with a learned potential, and not DFT (68 atoms): 23 s on one shared H100.", "rev-vdW-DF2 force constants of an adsorbate by finite differences in our DFT code (68 atoms): 219 s on 16 vCPUs (AMD EPYC)."]}